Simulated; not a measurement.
{"formula": "Na2Mn2PdO6", "space_group": "C2/m", "property": "effective masses", "method": {"name": "r²SCAN+U without spin–orbit coupling or phonons, as the bare bands' conductivity masses, averaged over each edge's carriers at 300 K", "program": "The DFT code and BoltzTraP2 26.3.1"}, "notes": ["A carrier's mass is the harmonic mean over directions.", "The distance to the next band is the least at one k-point, among the states within 0.1 eV of the edge.", "The moments are held in their order, which a real crystal may have lost at 300 K. Another order, even of nearly the same energy, can halve or double a heavy mass.", "These masses can depend strongly on the U, and with the same U two codes differed by a quarter in one of our tests. Real carriers in such a crystal may hop as small polarons, which are left out.", "Coordinates of k are in the reciprocal axes of the conventional cell.", "The remaining notes are on the crystal's structure and ground state.", "In our tests on oxides, the gap in r²SCAN with a U missed measured ones by 0.5 eV on average, and was about as often too wide as too narrow.", "r²SCAN+U can choose the wrong magnetic order, or give one to a crystal that really has none."], "caution": "Some of these results are doubtful; see the notes after them.", "structure": {"cell": {"a": 5.468, "b": 8.744, "c": 5.778, "beta": 110.06}, "sites": [["Na", "4g", 0, 0.1718, 0], ["Mn", "4h", 0, 0.334, 0.5], ["Pd", "2c", 0, 0, 0.5], ["O", "4i", 0.2644, 0, 0.3243], ["O", "8j", 0.2057, 0.1752, 0.7006]], "relaxed_in": "r²SCAN+U (U = 1.7 eV on Mn)", "starting_structure": "a calculated one from the Alexandria database"}, "values": {"electron_mass_mₑ": 2.7, "electron_masses_by_direction_mₑ": {"at 10° from a": 1.8, "along b": 3.1, "at 10° from the normal to the ab plane": 4.1}, "electron_density_of_states_mass_mₑ": 4.1, "effective_density_of_conduction_states_at_300_K_per_cm3": 2.1e+20, "conduction_bottom_at": "near k = (0.65, 0, −0.24)", "distance_to_the_next_conduction_band_of_its_spin_eV": 0.3, "hole_mass_mₑ": 9.6, "hole_masses_by_direction_mₑ": {"at 3° from a": 4.5, "along b": 20, "at 3° from the normal to the ab plane": 24}, "hole_density_of_states_mass_mₑ": 10, "effective_density_of_valence_states_at_300_K_per_cm3": 8.5e+20, "valence_top_at": "zone-boundary point k = (0, 0, 0.5)", "distance_to_the_next_valence_band_of_its_spin_eV": 0.68}, "ground_state": {"method": "r²SCAN+U", "program": "dft", "energy_above_hull_meV_per_atom": 64, "magnetic_order": "antiferromagnetic"}, "notes_on_the_results": {"notes": ["The gap of these bands, 1.25 eV, is well under HSE06's, 2.56, but HSE06 can overstate the gaps of such compounds, so either may be the nearer."], "on_the_method": {"known_error": "We have no test on magnets or on bands as narrow as its holes', whose masses depend strongly on the functional and the U, and whose real carriers often hop as small polarons."}}, "run_times": {"this_property": ["r²SCAN+U single point with band energies, 5 runs (11 atoms, 294 k-points, spin-polarised): from 12 s (bands at 1 k-point) to 43 s (bands at 320 k-points) on 16 vCPUs (Intel Xeon), summing to 2.7 min.", "BoltzTraP2, band interpolation and Boltzmann transport (11 atoms, 6 bands, 383 irreducible k-points): 5 s on 4 vCPUs (AMD EPYC).", "Together these used 44 vCPU-minutes."]}}